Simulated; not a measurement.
{"formula": "Ca4Bi6O13", "space_group": "Amm2", "property": "relaxed structure and formation energy", "method": {"name": "r²SCAN", "program": "dft", "known_error": "On oxides and halides in our tests, it missed measured formation enthalpies by 0.07 eV per atom and volumes by 1% on average. Its competing phases and elements may have used any of our builds. Put on one zero, their energies agreed within 0.13 meV per atom in nine of ten, but about one magnetic run in fifty ended in another state."}, "notes": ["The values with spin–orbit coupling rest on a further run, with no atom moved. All the others leave it out. In our tests on four compounds of Pb, formation energies lay 0.12 eV per atom below measured enthalpies on average without the coupling, and 0.03 below with it.", "The hull is built from a list of measured and predicted phases of these elements, in the same method. Most of those were relaxed by a learned potential and then loosely by DFT, which in a few left the potential's cell as it was.", "Without spin–orbit coupling, which lowers free atoms of Tl, Pb, Bi and Po, the cohesive energy is too high.", "A label such as Bi1 counts that element's sites, in the structure's order.", "The formation energy is relative to fcc Ca, rhombohedral Bi and O₂ molecules.", "With spin–orbit coupling a gap in r²SCAN is usually too narrow, so it needn't be nearer the real one than the gap without."], "caution": "Some of these results are doubtful; see the notes after them.", "structure": {"cell": {"a": 7.229, "b": 17.473, "c": 5.935}, "sites": [["Ca", "8f", 0.2469, 0.2147, 0], ["Bi", "4c", 0.2723, 0, 0.0707], ["Bi", "4d", 0, 0.1118, 0.5495], ["Bi", "4e", 0.5, 0.1136, 0.558], ["O", "2a", 0, 0, 0.168], ["O", "4d", 0, 0.217, 0.7156], ["O", "4e", 0.5, 0.2203, 0.706], ["O", "8f", 0.2433, 0.1536, 0.3559], ["O", "8f", 0.267, 0.0895, 0.8401]], "relaxed_in": "r²SCAN", "before_relaxation": {"source": "a calculated one from the Materials Project", "space_group": "Pm", "cell": {"a": 6.003, "b": 7.303, "c": 9.336, "beta": 108.69}, "sites": [["Ca", "2c", 0, 0.2471, 0], ["Ca", "2c", 0.4299, 0.2468, 0.8583], ["Bi", "1a", 0.5518, 0, 0.2066], ["Bi", "1a", 0.7794, 0, 0.6532], ["Bi", "1b", 0.5434, 0.5, 0.2025], ["Bi", "1b", 0.7695, 0.5, 0.6567], ["Bi", "2c", 0.1449, 0.2719, 0.4309], ["O", "1a", 0.0448, 0, 0.4498], ["O", "1a", 0.2809, 0, 0.994], ["O", "1a", 0.7169, 0, 0.8661], ["O", "1b", 0.2857, 0.5, 0.9878], ["O", "1b", 0.7279, 0.5, 0.8725], ["O", "2c", 0.0146, 0.245, 0.7349], ["O", "2c", 0.2874, 0.2623, 0.2506], ["O", "2c", 0.4682, 0.2691, 0.6095], ["O", "2c", 0.7115, 0.2456, 0.1268]]}}, "values": {"formation_energy_eV_per_atom": -1.988, "energy_above_hull_meV_per_atom": 4, "cohesive_energy_eV_per_atom": 4.55, "band_gap_eV": 2.27, "density_g_per_cm3": 7.19, "volume_Å3_per_atom": 16.3, "magnetic_order": "none", "formation_energy_with_spin_orbit_eV_per_atom": -1.885, "band_gap_with_spin_orbit_eV": 2.15, "dimensions_of_bonding": 3, "is_polar": true, "nearest_neighbours_Å": {"Bi–O": 2.05, "Ca–O": 2.37}, "neighbours": {"Ca": "7 O at 2.37 to 2.53 Å", "Bi1": "3 O (1 at 2.05 and 2 at 2.08 Å) and 1 Bi at 3.29 Å [BiO₃, with angles of 98 and 100°]", "Bi2": "6 O (3 at 2.09 to 2.22, 2 at 2.62 and 1 at 2.99 Å)", "Bi3": "5 O (1 at 2.06, 2 at 2.32 and 2 at 2.41 Å)", "O1": "4 Bi (2 at 2.05 and 2 at 2.99 Å, the nearest two 147° apart)", "O2 and O3": "1 Bi at 2.06 to 2.09 Å and 4 Ca at 2.46 to 2.53 Å", "O4": "2 Bi at 2.22 and 2.32 Å and 2 Ca at 2.37 and 2.46 Å", "O5": "3 Bi (1 at 2.08, 1 at 2.41 and 1 at 2.62 Å) and 1 Ca at 2.39 Å"}, "shortest_distances_of_other_pairs_Å": {"Ca–Ca": 3.21, "Ca–Bi": 3.53}, "lowest_mixture_of_other_formulas": [{"formula": "CaBi2O4", "space_group": "C2/c", "share_of_atoms": 0.913, "formation_energy_eV_per_atom": -1.875, "structure_is_from": "the Materials Project"}, {"formula": "CaO", "space_group": "Fm-3m", "share_of_atoms": 0.087, "formation_energy_eV_per_atom": -3.219, "structure_is_from": "the Materials Project"}], "energy_above_that_mixture_meV_per_atom": 4}, "measured": ["Measured: band gap 2.82 eV (powder, diffuse reflectance)."], "notes_on_the_results": {"notes": ["DFT reaches this structure both by itself and after a learned potential has taken the relaxation's first steps. No distortion of lower symmetry was looked for, except any that an order of spins or orbitals brings, so the crystal may be unstable against one.", "The crystal's relaxation began in space group Pm with 23 atoms in the primitive cell, and ended within 0.03 Å of the higher symmetry of space group Amm2.", "Through its 7 O, Ca shares faces with 2 Ca, edges with 2 Ca and 4 Bi, and corners with 4 Ca and 3 Bi. Through its 3 O, Bi1 shares corners with 2 Ca and 7 Bi (Bi–O–Bi 102 to 147°). Through its 6 O, Bi2 shares edges with 4 Ca and 2 Bi, and corners with 2 Ca and 5 Bi (Bi–O–Bi 82 to 124°). Through its 5 O, Bi3 shares edges with 4 Ca and 2 Bi, and corners with 2 Ca and 2 Bi (Bi–O–Bi 125°).", "No other structure of this formula was found to lie lower.", "No moments survive from a start with parallel spins.", "Whether the band gap is direct is left open, since the calculated cell is nearly 2 copies of a smaller one, whose bands it folds together.", "Without spin–orbit coupling, a wide gap in r²SCAN of an oxide of Bi is typically within about 10% of the measured edge of absorption."]}, "run_times": {"relaxation_and_ground_state": ["The learned potential PET-MAD, first guess at the structure, which DFT may not use (23 atoms): 14 s on 4 vCPUs (AMD EPYC).", "r²SCAN single point, 3 runs (23 atoms): from 19 s (20 k-points) to 26 s (24 k-points, spin-polarised) on 4 vCPUs (AMD EPYC), summing to 70 s.", "r²SCAN relaxation, 3 runs (23 atoms): from 16 s (24 k-points, 9 steps) to 20 s (20 k-points, 6 steps) on 16 vCPUs, summing to 55 s.", "r²SCAN single point with band energies (23 atoms, 24 k-points, bands at 74 k-points): 24 s on 16 vCPUs (AMD EPYC).", "r²SCAN single point with band energies (23 atoms, 24 k-points, bands at 10 k-points): 24 s on 4 vCPUs (AMD EPYC).", "r²SCAN+SOC single point with band energies, 2 runs (23 atoms, 20 k-points): 28 s (bands at 12 k-points) and 38 s (with a search for the band edges over many further k-points) on 16 vCPUs (AMD EPYC).", "Together these used 46 vCPU-minutes."]}}